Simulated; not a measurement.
{"film": "amorphous In–Ga–Zn oxide (In:Ga:Zn = 1:3:6)", "defect": "one or two trapped holes", "series": "Trapped holes in amorphous In–Ga–Zn oxide (In:Ga:Zn = 1:3:6), from site to site", "method": "Plane-wave PAW DFT in our DFT code, at the one k-point (¼, ¼, ¼) and at the film's own fixed lattice. r²SCAN found the structures, with the middle of a smooth cutoff at 330 eV in the searches and then at 540 eV. HSE06, DD-PBE0 and HISS are single points at those structures, at 510 eV. DD-PBE0 has 1/ε∞ = 0.288 of exact exchange, by the film's calculated ε∞, and HISS is a double range-separated hybrid. An even number of electrons was relaxed without spin, and then tested for a lower magnetic state in r²SCAN, but not in the hybrids. \"HSE06, relaxed\" is no single point, but has each structure converged again in HSE06. At each charge DFT relaxed starting structures about the site. Where a first round of those gave a form of the wanted sort, with an even number of electrons, a learned potential proposed more. The lowest form of that sort was taken, which needn't be the lowest in the cell. Where hops were searched, it then settled, step by step, into any lower minimum that it reaches with its charge kept, either over less than 0.2 eV or, if that minimum is no hop away, by a way no higher than its lowest hop. The film wasn't annealed about it. No atom comes or goes, and charge 0 is the perfect film. At +2 two O are bonded, as a peroxide. The first starts lay within about 3.5 Å of the chosen O, and were followed wherever they relaxed to. At +1 one hole is trapped, within 4.2 Å of the chosen O, and may lie on other atoms. A single hole counts as trapped if two atoms have at least 0.45 of its spin in r²SCAN, by Hirshfeld's moments. r²SCAN tends to spread a hole, and to distort the film too little about it. It may find none where a hybrid would, and the hybrids' single points may bind one too weakly. That, or a missed form, would make the correlation energy U too low. So a hole was also relaxed in HSE06 directly, with the metals pushed back from one O near the defect, and the spin set there. It began from r²SCAN's lowest minimum, or from the form with no hole, and r²SCAN's starts may include its result. In \"HSE06, relaxed\", levels and comparisons between sites take the lower of the two forms, unless that hole went over 4.2 Å away. Where it's over 0.1 eV the lower, those comparisons leave out the other methods' values that involve this charge, as a film's means always do. They leave out those values in every method where HSE06's hole didn't stay at the defect, and r²SCAN's lies over 0.2 eV above one that spread or went elsewhere. A formation energy has the Fermi level at the same method's conduction edge and has Kumagai and Oba's correction for a charge's images. A level (q/q′) is the Fermi level at which those charges' lowest forms tie. Unless they say otherwise, levels are counted from the same method's conduction edge in the perfect cell, with its atoms at rest, so a positive one is in the band. The valence edge is that cell's highest filled level, and a level under it means that the holes would rather be in the band. Two charges' forms may lie at different places, and what is calculated from both then includes the energy of that move. The edges are from a 2×2×2 mesh through Γ. Electrons that spread over more than a quarter of the atoms are the band's, and give no value. Atoms' charges and spins, lengths and harmonic wavenumbers are r²SCAN's, the last with all but the defect's own atoms held. A free energy adds the ideal gases, those atoms' modes and an O₂'s spin states, less the chosen O's three modes for each O of the film that those atoms include or replace, and no other change in the film's vibrations or edges. To see whether the glass itself had relaxed, each of r²SCAN's forms was undone and relaxed, which can miss a gain. A form one hop away wasn't, and may include one. It's the end of a hop that was recorded, and others may end lower. In, Ga and Zn count as bonded to O, F or N within 2.65, 2.35 and 2.5 Å, and to Cl within 0.35 more. Two anions are bonded within 2.1 Å, or 2.3 with Cl. A metal's count of O leaves out an added O₂. Its bond to O is broken or made if it passes that length by 0.15 Å on both sides. Coordinates are in Å from the middle of the defect's anions, or from the O that has most of a lone hole, as are a form's distances to the chosen site and to other forms. The film's change leaves out any atom that is added or taken out, with its bonds.", "film's_making": "The film is modelled by 8 cubic, periodic and stoichiometric cells of 154 atoms, with no surface and no hydrogen of their own. A learned potential cooled each from a melt, at 10 K/ps from 1,900 to 700 K, at no pressure. r²SCAN relaxed the cells to zero pressure, though a cube keeps a shear stress of about 1 GPa, and aged them: it put a vacancy (neutral, and +2) or a proton at each O, or a hydride beside each metal atom, relaxed, undid that and relaxed again, and kept any form that was over 0.04 eV lower with no O–O or metal–metal bond. A wider search can still find lower ones. A sputtered or ALD film isn't made so, and its structure may differ.", "known_errors": "At 30 sites of ten such defects in three compositions, r²SCAN's search was repeated with up to twice the starts and other random shakes. Of their 55 forms, 51 kept their energy within 0.05 eV. The other four differed by 0.3 to 0.5 eV (20 to 35% of r²SCAN's mean gap), two each way, so a search can miss a lower form. In cells four times as large, relaxed again in r²SCAN at the lower cutoff and with no new search, 55 formation energies moved by 0.13 eV, and 39 levels by 0.12 (root mean squares; both about 9% of that gap). Those of charged added O, of two holes and of two trapped electrons moved by up to 0.5. One lone hole spread further there. At the same structures, 16 r²SCAN levels differed in VASP by 0.04 eV, and 47 formation energies by 0.08 (root mean squares; 3 and 6% of that gap). From each method's conduction edge, 27 two-electron levels of added O, and of N, F or Cl in an O's place, lay on average 0.60 eV higher in r²SCAN than in the RPA with G₀W₀'s edge, and 0.42 higher in HSE06 (20 and 14% of G₀W₀'s gap). DD-PBE0's and HISS's differed from the RPA's by 2 and 4% of it (root mean squares).", "lab_check": "No energy or level of this defect in an amorphous film was compared with a measurement, so those and their trends with composition are unchecked. We found no sound measured energy of a peroxide of In, Ga or Zn. In crystals, the enthalpies of making Li₂O₂, SrO₂ and BaO₂ from their metals' oxides and O₂ were compared with measured ones, at 298 K and with r²SCAN's harmonic modes. HSE06's were too high by 0.29 eV for each added O (a root mean square; 49% of their size), which misses our bar of 0.2 eV, DD-PBE0's by 49%, HISS's by 41% and r²SCAN's by 27%. HSE06's changes between metals were off by 17% of the measured changes, within our bar of 50%. In crystalline β-Ga₂O₃ a spin resonance is put down to a hole that traps itself on one O, though that is disputed. r²SCAN's search found none there, which is a miss. HSE06's direct relaxation was added after that, and so doesn't count, but traps one, with its level 0.14 eV (3% of the gap) over the valence edge. HSE06's gap of amorphous InGaZnO₄ is 21% under measured ones, and DD-PBE0's and HISS's are 8 to 9% over.", "cell": {"atoms": "In7 Ga21 Zn42 O84", "side_Å": 12.36, "film's_density_g/cm³": 5.44}, "site": "cell 5, site 71, an O that was chosen for having the largest share of its cell's highest filled level in r²SCAN", "that_O_in_the_perfect_film": {"its_metals_(and_how_many_O_each_has)": "Zn at 1.96 Å (4 O), Zn at 1.96 Å (4 O), Zn at 2.02 Å (4 O), Zn at 2.04 Å (5 O)", "Bader_charge_e": -1.28, "electron's_potential_energy_over_the_mean_at_O_eV": 0.55, "atoms_within_3.5_Å_of_it_xyz": "O 0.00 0.00 0.00; Zn -1.50 0.52 -1.14; Zn 0.67 -1.76 -0.55; Zn -1.35 -0.83 1.25; Zn 1.85 0.81 0.31; O 1.08 2.50 -0.38; O -2.72 -0.70 -0.13; O 1.94 -0.21 2.08; O 1.42 -1.10 -2.28; O -0.23 -2.31 1.87; O -0.91 -2.83 -1.11; O -1.68 0.16 2.91; O 2.22 -2.49 0.51; In 0.36 0.64 3.31; O -1.70 -0.33 -2.98; Ga 0.22 3.29 1.03; Ga 1.51 -2.01 2.40"}, "cell's_gap_eV": {"r²SCAN": 1.35, "HSE06": 2.53, "DD-PBE0": 3.6, "HISS": 3.42, "HSE06, relaxed": 2.58}, "calculated_static_permittivity_in_the_correction": 11.7, "charges": [{"charge": "+2", "starting_structures": "48, of which 3 shared their charge with a band, or had no bond to hold it", "it_is": "a peroxide ion", "bonds": ["O–O at 1.493 Å"], "its_anions": [{"atom": "O", "its_metals_(and_how_many_O_each_has)": "Zn at 1.99 Å (4 O), Zn at 2.12 Å (5 O), Zn at 2.18 Å (4 O)", "Bader_charge_e": -0.69}, {"atom": "O", "its_metals_(and_how_many_O_each_has)": "In at 2.10 Å (6 O), Zn at 2.13 Å (4 O), Zn at 2.48 Å (5 O)", "Bader_charge_e": -0.72}], "from_the_chosen_site_Å": 1.96, "film's_change": {"furthest_move": "O by 1.23 Å", "move_over_0.5_Å": "3 O and 4 Zn", "bonds_broken": "2 Zn–O", "bonds_made": "2 Zn–O"}, "atoms_within_3.5_Å_xyz": "O -0.30 0.31 0.61; O 0.30 -0.31 -0.61; Zn -0.53 -1.41 1.59; In -0.54 0.74 -2.23; Zn 1.06 1.43 1.79; Zn -2.28 1.21 0.44; Zn 0.83 -2.08 -1.67; Zn 2.62 0.47 -0.98; O 1.33 1.98 -1.54; O -1.83 -2.25 0.47; O -2.58 0.34 -1.40; O 2.83 0.45 0.96; Zn -2.15 -1.61 -1.45; O -0.27 2.79 1.29; O 1.31 -1.85 2.18; O -0.70 -1.64 -2.79; Zn 0.00 3.27 -0.61", "its_own_atoms'_wavenumbers_cm⁻¹": [832, 470, 402, 352, 288, 190], "formation_energy_eV": {"r²SCAN": 2.91, "HSE06": 3.41, "DD-PBE0": 4.34, "HISS": 4.29, "HSE06, relaxed": 3.43}, "of_which_the_images'_correction_in_r²SCAN_eV": 0.52}, {"charge": "+1", "starting_structures": "11, of which 10 spread the hole over many atoms", "atoms_with_at_least_0.1_of_the_hole's_spin": [{"atom": "O", "its_metals_(and_how_many_O_each_has)": "Zn at 1.94 Å (5 O), Zn at 1.95 Å (4 O), Zn at 2.01 Å (5 O)", "Bader_charge_e": -0.98, "spin": 0.5}, {"atom": "O", "its_metals_(and_how_many_O_each_has)": "Zn at 1.97 Å (4 O), In at 2.06 Å (5 O), Zn at 2.18 Å (5 O), Zn at 2.31 Å (5 O)", "Bader_charge_e": -1.08, "spin": 0.31, "from_the_first_Å": 2.28}], "from_the_chosen_site_Å": 0.73, "film's_change": {"furthest_move": "Zn by 0.93 Å", "move_over_0.5_Å": "2 Zn and 1 O", "bonds_broken": "2 Zn–O", "bonds_made": "1 Zn–O"}, "atoms_within_3.5_Å_xyz": "O 0.00 0.00 0.00; Zn 0.16 -1.90 0.36; Zn -1.83 0.48 -0.48; Zn 1.60 0.82 0.88; O 1.07 -1.17 -1.63; O 0.69 2.48 0.33; In 0.09 0.07 -2.95; O 1.47 -0.14 2.67; O -2.03 -0.39 -2.34; O -3.01 -0.68 0.51; Zn 0.64 2.70 -1.58; O -1.26 -2.90 -0.51; O -0.60 -2.14 2.39; O 1.86 -2.51 1.19; O 1.91 1.32 -2.41; O -2.33 2.29 -1.00; O 3.42 -0.26 0.05", "formation_energy_eV": {"r²SCAN": 1.69, "HSE06": 2.18, "DD-PBE0": 2.66, "HISS": 2.66, "HSE06, relaxed": 2.18}, "of_which_the_images'_correction_in_r²SCAN_eV": 0.12, "the_hole_as_it_relaxed_in_HSE06_directly,_with_that_method's_lengths_and_spins": {"atoms_with_at_least_0.1_of_the_hole's_spin": [{"atom": "O", "its_metals_(and_how_many_O_each_has)": "Zn at 1.97 Å (4 O), Zn at 2.04 Å (5 O), Zn at 2.21 Å (4 O), Zn at 2.34 Å (5 O)", "spin": 0.62}, {"atom": "O", "its_metals_(and_how_many_O_each_has)": "Ga at 1.86 Å (4 O), Zn at 1.94 Å (5 O), Zn at 1.99 Å (4 O)", "spin": 0.23, "from_the_first_Å": 2.34}], "from_the_chosen_site_Å": 0.18, "from_the_other_charges'_forms_Å": {"+2": 2.1}, "film's_change": {"furthest_move": "Zn by 0.52 Å", "move_over_0.5_Å": "1 Zn", "bonds_broken": "1 Zn–O"}, "formation_energy_eV": {"HSE06, relaxed": 2.14}}}], "between_the_charges'_forms_in_r²SCAN_Å": {"+2 and +1": 1.3}, "levels_from_the_conduction_edge_eV": {"(+2/0)": {"r²SCAN": -1.45, "HSE06": -1.71, "DD-PBE0": -2.17, "HISS": -2.15, "HSE06, relaxed": -1.72}, "(+2/+1)": {"r²SCAN": -1.22, "HSE06": -1.23, "DD-PBE0": -1.68, "HISS": -1.64, "HSE06, relaxed": -1.29}, "(+1/0)": {"r²SCAN": -1.69, "HSE06": -2.18, "DD-PBE0": -2.66, "HISS": -2.66, "HSE06, relaxed": -2.14}}, "those_levels_over_the_valence_edge_eV": {"(+2/0)": {"r²SCAN": -0.1, "HSE06": 0.82, "DD-PBE0": 1.42, "HISS": 1.27, "HSE06, relaxed": 0.87}, "(+2/+1)": {"r²SCAN": 0.13, "HSE06": 1.3, "DD-PBE0": 1.92, "HISS": 1.79, "HSE06, relaxed": 1.29}, "(+1/0)": {"r²SCAN": -0.34, "HSE06": 0.34, "DD-PBE0": 0.93, "HISS": 0.76, "HSE06, relaxed": 0.45}}, "correlation_energy_U,_the_second_electron's_level_less_the_first's_eV": {"r²SCAN": -0.47, "HSE06": -0.96, "DD-PBE0": -0.98, "HISS": -1.02, "HSE06, relaxed": -0.84}, "notes": ["At charge +1, r²SCAN's search also reached a form that is 0.18 eV lower, but isn't counted, as it spreads its hole over many atoms.", "In r²SCAN the level (+2/0) is under the valence edge, so that charge's holes would rather be in the band.", "In r²SCAN the level (+1/0) is under the valence edge, so that charge's holes would rather be in the band."], "note_on_the_runs": "A run of rough relaxations has up to four, with the time of all and the steps of the longest.", "run_times": ["rough r²SCAN relaxations of a search, in our DFT code, 33 runs (154 atoms): 81 to 1,292 s each on 4 vCPUs (AMD EPYC, Intel Xeon).", "relaxations with a learned potential, and not DFT (154 atoms): 6 s on one shared H100.", "r²SCAN relaxation and single point, in our DFT code, 3 runs (154 atoms): 140 to 299 s each on 8 vCPUs (AMD EPYC).", "single points in HSE06, DD-PBE0, HISS, with the search for lower states, in our DFT code, 2 runs (154 atoms): 46 to 202 s each on one H100.", "HSE06 relaxation and single point, in our DFT code, 3 runs (154 atoms): 56 to 83 s each on one H100.", "r²SCAN force constants by finite differences, in our DFT code, 2 runs (154 atoms): 219 to 608 s each on 8 vCPUs (AMD EPYC, Intel Xeon).", "r²SCAN relaxation and single point, in our DFT code (154 atoms): 11 s on one H200.", "single points in HSE06, DD-PBE0, HISS, with the search for lower states, in our DFT code (154 atoms): 50 s on one H200.", "HSE06 relaxation and single point, in our DFT code (154 atoms): 19 s on one H200.", "single points in r²SCAN, HSE06, DD-PBE0, HISS, with the search for lower states, in our DFT code (154 atoms): 94 s on one H200.", "single points in HSE06, with the search for lower states, in our DFT code (154 atoms): 34 s on one H200."]}